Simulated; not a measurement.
{"formula": "AlIr2O6", "space_group": "P321", "property": "Bader charges", "method": {"name": "r²SCAN, with Bader's analysis of the density", "program": "our DFT code", "known_error": "In our tests on over 100 crystals, our DFT code's and VASP's mean charges of an element differed by 0.01 e in the median, and by about 0.3 e at most, in perchlorates, where our DFT code's match a calculation with all the electrons."}, "notes": ["A Bader charge is not an oxidation state: in a salt it's usually smaller, and in an alloy it also counts how the atoms share the space.", "Our own script averages the atoms' charges, and gives any maximum of the density on a bond between two like atoms of a non-metal or metalloid to those atoms.", "Electrons between the atoms, as in an electride, count as an atom's unless the density has a maximum there.", "The values leave out spin–orbit coupling.", "The remaining notes are on the crystal's structure and ground state.", "Without a U, r²SCAN can turn an insulating oxide or halide with moments into a metal.", "The magnetic orders were compared without spin–orbit coupling, which is strong on Ir, and can change which is lowest.", "r²SCAN can give a metal moments that are too large, or that the real one lacks, and can choose the wrong order."], "caution": "The crystal's structure or ground state is in some doubt; see the notes after the results.", "values": {"mean_charges_e": {"Al": 2.59, "Ir": 1.95, "O": -1.08}, "mean_basin_volumes_Å3": {"Al": 3.1, "Ir": 11.7, "O": 10.4}}, "structure": {"cell": {"a": 8.5, "c": 4.258}, "sites": [["Al", "1a", 0, 0, 0], ["Al", "2d", "1/3", "2/3", 0.4931], ["Ir", "3e", 0.3459, 0, 0], ["Ir", "3f", 0.6805, 0, 0.5], ["O", "6g", 0.1025, 0.215, 0.2307], ["O", "6g", 0.1193, 0.5738, 0.2557], ["O", "6g", 0.2158, 0.4519, 0.7286]], "relaxed_in": "r²SCAN", "starting_structure": "a calculated one from the Alexandria database"}, "ground_state": {"method": "r²SCAN", "program": "our DFT code", "energy_above_hull_meV_per_atom": 56, "magnetic_order": "antiferromagnetic", "kind_of_order_is_decided_in_this_method": false}, "notes_on_the_results": {"notes": ["The remaining notes are on the crystal's structure and ground state.", "The magnetic order is undecided, since the lowest states are too close to rank with confidence.", "In its magnetic order, a distortion strains the crystal by up to 0.3% and shifts atoms by up to 0.02 Å, which is averaged out in the structure that is given."]}, "run_times": {"this_property": ["Our DFT code, r²SCAN single point with Bader charges (54 atoms, 180 k-points, spin-polarised): 12 min on 16 vCPUs (AMD EPYC)."]}}